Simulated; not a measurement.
{"formula": "HfMnNiAl5", "space_group": "I4mm", "property": "magnetic ground state among collinear orders", "method": {"name": "r²SCAN", "program": "dft", "known_error": "On metals of V to Ni other than oxides and halides in our tests, it told rightly whether a magnet has a net moment or is an antiferromagnet in 82 of 96, made strong magnets' net moments 14% too large on average, and gave moments to 13 of 22 that have no magnetic order. Its competing phases and elements may have used any of our builds. Put on one zero, their energies agreed within 0.13 meV per atom in nine of ten, but about one magnetic run in fifty ended in another state."}, "notes": ["The moments are spins alone, and a site's is that within a sphere whose radius is about 0.4 of its atom's shortest bond.", "A label such as Al2 counts that element's sites, in the structure's order.", "The values with spin–orbit coupling rest on a further run, with no atom moved and the spins started along c. All the others leave it out.", "Moments that are too large can reverse the polarisation's sign, as they do in iron.", "In our tests r²SCAN made most magnetic metals' net moments too large, a few by over half. A weak moment can be several times too large, and even a large one may not be real."], "caution": "Some of these results are doubtful; see the notes after them.", "values": {"magnetic_order": "ferromagnetic", "kind_of_order_is_decided_in_this_method": true, "net_moment_μB_per_formula_unit": 3.14, "magnetisation_T": 0.31, "site_moments_μB": {"Hf": 0.05, "Mn": 3.01, "Ni": 0.19, "Al2": -0.03}, "spin_polarisation_at_fermi_level_percent": -62, "with_spin_orbit": {"sizes_of_spin_moments_μB": {"Mn": 3.01, "Ni": 0.2}, "net_spin_moment_μB_per_formula_unit": 3.13}, "without_it_on_the_same_k_points": {"sizes_of_spin_moments_μB": {"Mn": 3.01, "Ni": 0.2}, "net_spin_moment_μB_per_formula_unit": 3.14}, "list_of_orders": [{"order": "parallel spins", "energy_meV_per_magnetic_atom": 0}, {"order": "spins opposed in none of the Mn–Mn pairs at 3.99 Å and half at 7.97 Å", "energy_meV_per_magnetic_atom": 28}, {"order": "spins opposed in none of the Mn–Mn pairs at 3.99 Å and all at 7.97 Å", "energy_meV_per_magnetic_atom": 59}, {"order": "spins opposed in half of the Mn–Mn pairs at 3.99 Å and half at 7.97 Å", "energy_meV_per_magnetic_atom": 76}, {"order": "spins opposed in all of the Mn–Mn pairs at 3.99 Å and half at 7.97 Å", "energy_meV_per_magnetic_atom": 95}]}, "structure": {"cell": {"a": 3.987, "c": 14.912}, "sites": [["Hf", "2a", 0, 0, 0], ["Mn", "2a", 0, 0, 0.2406], ["Ni", "2a", 0, 0, 0.7548], ["Al", "2a", 0, 0, 0.4924], ["Al", "4b", 0, 0.5, 0.1386], ["Al", "4b", 0, 0.5, 0.354]], "relaxed_in": "r²SCAN", "starting_structure": "a calculated one from the Open Quantum Materials Database"}, "ground_state": {"method": "r²SCAN", "program": "dft", "energy_above_hull_meV_per_atom": 60}, "notes_on_the_results": {"notes": ["By their coarse meshes of k-points, the list's energies can be several meV off.", "The polarisation is averaged over about 0.1 eV, and is negative since it favours the minority spin.", "This is the lowest state found from five collinear starts. The list's distances and energies, per Mn, are from rougher runs with fewer k-points, on the structure relaxed from parallel spins. With the two compared states relaxed and with the full k-points, the best other state of short period (spins opposed in none of the pairs at 3.99 Å and all at 7.97 Å) lies 48 meV per Mn higher. An order that turns over less often, as with two layers up and two down, or unevenly, as with one spin in four, lies closer to parallel spins, at +21 meV per Mn with the full k-points, but isn't counted as the best other state."]}}